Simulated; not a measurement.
{"subject": "GaAs with Si on 6.25% of the Ga sites (1.4×10²¹ cm⁻³)", "series": ["Dopants on 6.25% of the Ga sites of GaAs (1.4×10²¹ cm⁻³)", "Si on Ga in GaAs"], "host": {"name": "GaAs", "space_group": "F-43m", "conventional_vectors_ang": {"a": [5.668, 0.0, 0.0], "b": [0.0, 5.668, 0.0], "c": [0.0, 0.0, 5.668]}, "about": "Its lattice was relaxed beforehand in our DFT code, with r²SCAN.", "conduction_edge_at": "Γ", "valence_edge_at": "Γ"}, "cell": {"about": "One neutral dopant in a periodic cell with the undoped lattice, so the dopants form an ordered array, all of them substitutional, with no pairs, clusters or compensating defects. It doesn't show whether so much can be dissolved, or how much of it would be active in a real sample. In particular, one neutral dopant can't form a negative DX centre by taking another's electron.", "formula": "Ga15As16Si", "nearest_dopants_apart_ang": 9.8, "vectors_ang": [[-5.668, 5.668, 5.668], [5.668, -5.668, 5.668], [5.668, 5.668, -5.668]]}, "structure": {"method": "r²SCAN in VASP 6.6.1 (our patched build), on a k-mesh of 3×3×3, through Γ, with our own optimiser. PBEsol first relaxed 6 starts with no symmetry in a cell of 64 atoms: the dopant on its site, with its neighbours moved out or in, with a bond broken in either of two ways, and shaken. r²SCAN then relaxed the lowest few there, each with the symmetry that it nearly had, and the best once more with no symmetry and a bond stretched. The lowest, and up to three others that might be lower at this concentration, were then relaxed in this cell. A form with less symmetry is taken only if it's lower by about 0.03 eV. In r²SCAN, a dopant whose valence differs from the replaced atom's began with a moment, and unless one is given lost it, or was lower without it. A hybrid's own relaxation, which wasn't run, might trap a carrier that this leaves free.", "site": "Ga site, beside 4 As", "point_group": "-43m", "keeps_the_site's_symmetry": true, "dopant's_move_ang": 0.0, "bonds_ang": ["As 2.401", "As 2.401", "As 2.401", "As 2.401"], "the_replaced_atom's_bonds_ang": ["As 2.454", "As 2.454", "As 2.454", "As 2.454"], "atoms_near_the_dopant_ang": ["Si 0.000 0.000 0.000", "As 1.386 -1.386 -1.386", "As -1.386 1.386 -1.386", "As -1.386 -1.386 1.386", "As 1.386 1.386 1.386", "Ga 0.026 -2.830 2.830", "Ga 0.026 2.830 -2.830", "Ga -2.830 0.026 2.830", "Ga 2.830 2.830 -0.026", "Ga 2.830 -0.026 2.830", "Ga -2.830 2.830 0.026", "Ga -0.026 2.830 2.830", "Ga -0.026 -2.830 -2.830", "Ga 2.830 0.026 -2.830", "Ga 2.830 -2.830 0.026", "Ga -2.830 -0.026 -2.830", "Ga -2.830 -2.830 -0.026"]}, "lattice_strain": {"method": "r²SCAN in VASP 6.6.1 (our patched build): the doped cell's stress, less the undoped cell's and corrected for the plane waves' cutoff and the forces left on its atoms, over the host's stiffness. This is the strain that would free the cell, to first order, averaged over the dopant's orientations. It includes the free carriers' own effect. The bands below are at the undoped lattice, and the gap's further change is the undoped host's under this strain, in r²SCAN.", "known_error": "Against measured lattices, for 17 dopants in Si, Ge, diamond, GaAs, GaSb and two oxides, the median error in the strain over the dopants' density was 0.25 Å³, or 9%, with every sign right, which passed our check. In those oxides, Nb's in SrTiO₃ was 1% too large, and Sn's in In₂O₃ 37% too small. It has no layered host. ", "mean_linear_strain_percent": 0.179, "linear_strain_over_the_dopants'_density_ang3": 1.3, "gap's_further_change_eV": -0.043}, "bands": {"method": "Each method is a self-consistent run in VASP 6.6.1 (our patched build) on the structure above, with a Gaussian smearing of 0.08 eV and no spin–orbit coupling. Our own script unfolds its orbitals by projecting them on the host's Bloch states. A doped cell's band edge is where most of the weight of the host's edge state has gone, so the dopant's own states may lie in the gap beyond it. Where the dopant splits degenerate states, an edge or valley is the mean of those that fold onto one k-point of the cell. Changes are from the same cell with no dopant, and an edge's own shift is against the mean potential at the cores of the host's atoms beyond the dopant's neighbours. A share on an atom is that of the weight within all the atoms' spheres. Carriers count as free where over half of their orbital (or 35%, if that gives a whole number of them) lies on the host's few states nearest the edge, or nearly all on its nearest dozen, and the edge itself holds some. Two filled orbitals that share one such state evenly count as one. The plane waves reach 430 eV, with the PAW files As_GW, Ga_d_GW and Si_GW. The undoped host's Fermi surface for that many carriers comes from fine k-meshes of its primitive cell, in the same method, at 0 K, and gives the rigid bands' values. The unfolded band's shift and slope at 4 pairs of k-points then give the values with the dopant, and those with the same carriers in a uniform background in its place. Those points lie away from the array's Bragg planes, on HSE06's surface for the nearest of 0.5, 1, 2 or 3 carriers in the cell. An ordered array also slows an orbital just by mixing in the host's states that it folds nearby, as a random alloy wouldn't. So the slope is divided by that which the same mixture of up to 14 of the nearest would have in the rigid bands. The Fermi level and the edges keep the array's repulsion between those states, except among nearly level ones, whose mean is taken. The optical mass is ne²/ε₀ωp², with ωp unscreened, so a measured plasma edge lies lower by about √ε∞. It has no enhancement by phonons. None of these functionals has the carriers' dynamical screening, which narrows a real doped crystal's gap, and only the hybrid has part of their exchange. The absorption edge is the lowest vertical transition that the carriers don't block, whether or not it's allowed, with no excitons or band tails. The band that holds no carriers is taken to shift as its edge does. The array folds host states near the conduction edge onto each other, and the dopant's self-consistent potential mixes them. The scattering potential is the root-mean-square matrix element between those that first become nearly level, about 0.41 eV from the edge and 1.11 Å⁻¹ apart, times the cell's volume. Where a second band is nearly level at the same wavevector, the mean includes the element with it too, which may be zero by symmetry. In the Born approximation the rate of scattering between them goes as its square. It isn't a mobility, and says nothing of scattering between other states. It's left out where the dopant mixes them strongly with further levels.", "known_error": "The masses missed our check against measured plasma energies: for 10 pairs of host and dopant, HSE06's median error was 32%, and the meta-GGAs' 19 to 34%. In HSE06, Mo in In₂O₃ got no mass, and counts as a miss. P in Ge was within 1%, Sn in In₂O₃ about 10% too light, C in GaAs 45% too heavy, and Nb in SrTiO₃ 65% too light. Two labs' masses for Al in ZnO themselves differ by a factor of 1.8. The rise of the absorption edge, or of the Fermi level over the valence edge, missed our check: for 10 donors in oxides and GaN, HSE06's was always above the measured one, by a median of 0.24 eV, or 82%, and the meta-GGAs' by 0.23 to 0.29 eV. It had the right order in 39 of the 41 pairs of one lab's samples that differ by over 0.05 eV. The gap's narrowing by carriers missed our check: for Si in β-Ga₂O₃ and Zn in GaAs, HSE06 gave only about 12% of that inferred from measurements, and the meta-GGAs about 5%. In our tests on F in ZnO and Al in Si, a cutoff of 620 eV with finer grids moved the meta-GGAs' change of gap, Fermi level and mass by at most 1%. For Al in 54 atoms of Si, a finer k-mesh moved HSE06's by 3%, 1% and under 1%. The array's shape matters. For 147 dopants in two shapes of cell, scaled to one concentration, r²SCAN's change of gap differed by a median of 0.012 eV (28% of it), and for one in ten by over 0.04 eV, or more than its own size. Between two shapes of cell, for 120 donors and acceptors in r²SCAN, the dopant's effect on the Fermi level differed by a median of 0.006 eV (2% of its depth), and for one in ten by over 0.04 eV (9%). Its effect on the mass differed by under 4% of the mass for nine in ten. ", "HSE06, a screened hybrid": {"k_mesh": "2×2×2, shifted off Γ", "spin": "It was run without spin.", "outcome": "Each dopant gives 1 free electron to the host's conduction band, or 1.4×10²¹ cm⁻³.", "undoped_gap_eV": 1.3, "gap_change_eV": -0.085, "conduction_edge": {"shift_eV": -0.18, "weight_kept_percent": 96, "on_the_dopant_percent": 4.6}, "valence_edge": {"shift_eV": -0.095, "weight_kept_percent": 98, "on_the_dopant_percent": 0.8}, "next_valleys": [{"band": "conduction", "at": "L", "from_the_edge_when_undoped_eV": 0.414, "change_eV": 0.013}], "free_electrons": {"with_the_dopant": {"fermi_level_above_the_conduction_edge_eV": 0.846, "fermi_level_above_the_valence_edge_eV": 2.061, "absorption_edge's_rise_eV": 0.809, "optical_mass_in_electron_masses": 0.234, "unscreened_plasma_energy_eV": 2.84}, "undoped_in_a_uniform_background": {"gap_change_eV": -0.014, "fermi_level_above_the_conduction_edge_eV": 0.833, "absorption_edge's_rise_eV": 0.866, "optical_mass_in_electron_masses": 0.232, "unscreened_plasma_energy_eV": 2.86}, "undoped_with_rigid_bands": {"fermi_level_above_the_conduction_edge_eV": 0.851, "absorption_edge's_rise_eV": 0.899, "optical_mass_in_electron_masses": 0.234, "unscreened_plasma_energy_eV": 2.85, "states_at_the_fermi_level_per_eV_cm3": 7.5e+21}}, "band_at_the_fermi_surface": {"slope_over_the_undoped_band's": 1.0, "at_each_pair_of_k_points": [1.0, 1.0, 1.0, 1.0], "with_only_the_seven_nearest_put_down_to_the_array": 0.98, "with_the_array's_own_slowing": 0.95, "weight_kept_percent": 91, "on_the_dopant_percent": 7.3, "mostly_in_its_shell": "s", "on_the_replaced_atom_when_undoped_percent": 3.9}, "scattering_potential_for_electrons_eV_ang3": 39.0}, "r²SCAN, a meta-GGA": {"k_mesh": "6×6×6, shifted off Γ", "spin": "It was run without spin.", "outcome": "Each dopant gives 1 free electron to the host's conduction band, or 1.4×10²¹ cm⁻³.", "gap_change_eV": -0.052, "conduction_edge": {"shift_eV": -0.164, "weight_kept_percent": 96, "on_the_dopant_percent": 4.3}, "valence_edge": {"shift_eV": -0.113, "weight_kept_percent": 98, "on_the_dopant_percent": 0.7}, "next_valleys": [{"band": "conduction", "at": "L", "from_the_edge_when_undoped_eV": 0.411, "change_eV": -0.003}], "free_electrons": {"with_the_dopant": {"fermi_level_above_the_conduction_edge_eV": 0.859, "fermi_level_above_the_valence_edge_eV": 1.732, "absorption_edge's_rise_eV": 0.857, "optical_mass_in_electron_masses": 0.234, "unscreened_plasma_energy_eV": 2.84}, "undoped_in_a_uniform_background": {"gap_change_eV": -0.008, "fermi_level_above_the_conduction_edge_eV": 0.868, "absorption_edge's_rise_eV": 0.909, "optical_mass_in_electron_masses": 0.232, "unscreened_plasma_energy_eV": 2.86}, "undoped_with_rigid_bands": {"fermi_level_above_the_conduction_edge_eV": 0.879, "absorption_edge's_rise_eV": 0.928, "optical_mass_in_electron_masses": 0.233, "unscreened_plasma_energy_eV": 2.85, "states_at_the_fermi_level_per_eV_cm3": 7.6e+21}, "rigid_bands'_change_with_spin_orbit_coupling": {"fermi_level's_depth_eV": -0.001, "optical_mass_percent": 0}}, "band_at_the_fermi_surface": {"slope_over_the_undoped_band's": 0.99, "at_each_pair_of_k_points": [1.0, 0.99, 0.99, 0.99], "with_only_the_seven_nearest_put_down_to_the_array": 0.98, "with_the_array's_own_slowing": 0.95, "weight_kept_percent": 92, "on_the_dopant_percent": 6.8, "mostly_in_its_shell": "s", "on_the_replaced_atom_when_undoped_percent": 3.9}, "scattering_potential_for_electrons_eV_ang3": 32.0}, "TASK, a meta-GGA made for band gaps": {"k_mesh": "6×6×6, shifted off Γ", "spin": "It was run without spin.", "outcome": "Each dopant gives 1 free electron to the host's conduction band, or 1.4×10²¹ cm⁻³.", "gap_change_eV": -0.057, "conduction_edge": {"shift_eV": -0.167, "weight_kept_percent": 96, "on_the_dopant_percent": 4.5}, "valence_edge": {"shift_eV": -0.11, "weight_kept_percent": 98, "on_the_dopant_percent": 0.7}, "next_valleys": [{"band": "conduction", "at": "L", "from_the_edge_when_undoped_eV": 0.34, "change_eV": -0.015}], "free_electrons": {"with_the_dopant": {"fermi_level_above_the_conduction_edge_eV": 0.779, "fermi_level_above_the_valence_edge_eV": 2.259, "absorption_edge's_rise_eV": 0.783, "optical_mass_in_electron_masses": 0.238, "unscreened_plasma_energy_eV": 2.82}, "undoped_in_a_uniform_background": {"gap_change_eV": -0.02, "fermi_level_above_the_conduction_edge_eV": 0.802, "absorption_edge's_rise_eV": 0.843, "optical_mass_in_electron_masses": 0.236, "unscreened_plasma_energy_eV": 2.84}, "undoped_with_rigid_bands": {"fermi_level_above_the_conduction_edge_eV": 0.816, "absorption_edge's_rise_eV": 0.877, "optical_mass_in_electron_masses": 0.237, "unscreened_plasma_energy_eV": 2.82, "states_at_the_fermi_level_per_eV_cm3": 6.2e+21}}, "band_at_the_fermi_surface": {"slope_over_the_undoped_band's": 1.0, "at_each_pair_of_k_points": [1.01, 1.0, 1.0, 1.0], "with_only_the_seven_nearest_put_down_to_the_array": 0.98, "with_the_array's_own_slowing": 0.96, "weight_kept_percent": 91, "on_the_dopant_percent": 6.9, "mostly_in_its_shell": "s", "on_the_replaced_atom_when_undoped_percent": 3.9}, "scattering_potential_for_electrons_eV_ang3": 27.0}, "LAK, a meta-GGA made for gaps and bonding": {"k_mesh": "6×6×6, shifted off Γ", "spin": "It was run without spin.", "outcome": "Each dopant gives 1 free electron to the host's conduction band, or 1.4×10²¹ cm⁻³.", "gap_change_eV": -0.074, "conduction_edge": {"shift_eV": -0.182, "weight_kept_percent": 95, "on_the_dopant_percent": 4.8}, "valence_edge": {"shift_eV": -0.108, "weight_kept_percent": 98, "on_the_dopant_percent": 0.8}, "next_valleys": [{"band": "conduction", "at": "L", "from_the_edge_when_undoped_eV": 0.276, "change_eV": 0.004}], "free_electrons": {"with_the_dopant": {"fermi_level_above_the_conduction_edge_eV": 0.689, "fermi_level_above_the_valence_edge_eV": 2.02, "absorption_edge's_rise_eV": 0.658, "optical_mass_in_electron_masses": 0.249, "unscreened_plasma_energy_eV": 2.75}, "undoped_in_a_uniform_background": {"gap_change_eV": -0.011, "fermi_level_above_the_conduction_edge_eV": 0.697, "absorption_edge's_rise_eV": 0.729, "optical_mass_in_electron_masses": 0.247, "unscreened_plasma_energy_eV": 2.77}, "undoped_with_rigid_bands": {"fermi_level_above_the_conduction_edge_eV": 0.701, "absorption_edge's_rise_eV": 0.744, "optical_mass_in_electron_masses": 0.247, "unscreened_plasma_energy_eV": 2.77, "states_at_the_fermi_level_per_eV_cm3": 8.1e+21}}, "band_at_the_fermi_surface": {"slope_over_the_undoped_band's": 0.99, "at_each_pair_of_k_points": [0.99, 0.99, 0.99, 0.99], "with_only_the_seven_nearest_put_down_to_the_array": 0.98, "with_the_array's_own_slowing": 0.94, "weight_kept_percent": 90, "on_the_dopant_percent": 7.3, "mostly_in_its_shell": "s", "on_the_replaced_atom_when_undoped_percent": 3.9}, "scattering_potential_for_electrons_eV_ang3": 32.0}, "agreement": "The methods agree on the number of free carriers. At the undoped lattice the gap narrows in HSE06, r²SCAN, TASK and LAK. Against the rigid bands', the optical mass changes by no more than 8% in HSE06, r²SCAN, TASK and LAK."}, "run_times": ["PBEsol relaxation of a doped cell in VASP, 6 runs (64 atoms): 162 to 454 s each on 8 vCPUs (AMD EPYC, Intel Xeon).", "r²SCAN relaxation of a doped cell in VASP, 3 runs (64 atoms): 529 to 4,075 s each on 32 vCPUs (AMD EPYC).", "r²SCAN relaxation of a doped cell in VASP (32 atoms): 593 s on 8 vCPUs (AMD EPYC).", "r²SCAN bands of the doped cell in VASP (32 atoms): 739 s on 16 vCPUs (AMD EPYC).", "r²SCAN stress of the doped cell in VASP (32 atoms): 593 s on 16 vCPUs (AMD EPYC).", "r²SCAN stress of the undoped cell in VASP (32 atoms): 564 s on 16 vCPUs (Intel Xeon).", "r²SCAN bands of the undoped cell in VASP (32 atoms): 612 s on 16 vCPUs (AMD EPYC).", "r²SCAN bands of the undoped cell with carriers in a uniform background in VASP (32 atoms): 611 s on 16 vCPUs (AMD EPYC).", "TASK bands of the doped cell in VASP (32 atoms): 626 s on 16 vCPUs (AMD EPYC).", "TASK bands of the undoped cell in VASP (32 atoms): 593 s on 16 vCPUs (AMD EPYC).", "TASK bands of the undoped cell with carriers in a uniform background in VASP (32 atoms): 510 s on 16 vCPUs (AMD EPYC).", "LAK bands of the doped cell in VASP (32 atoms): 764 s on 16 vCPUs (AMD EPYC).", "LAK bands of the undoped cell in VASP (32 atoms): 510 s on 16 vCPUs (Intel Xeon).", "LAK bands of the undoped cell with carriers in a uniform background in VASP (32 atoms): 699 s on 16 vCPUs (AMD EPYC).", "HSE06 bands of the doped cell in VASP (32 atoms): 1,628 s on 32 vCPUs (AMD EPYC).", "HSE06 bands of the undoped cell in VASP (32 atoms): 886 s on 32 vCPUs (AMD EPYC).", "HSE06 bands of the undoped cell with carriers in a uniform background in VASP (32 atoms): 1,228 s on 32 vCPUs (AMD EPYC)."]}